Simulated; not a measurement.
{"title": "A matched pair for the selective deposition of GeSn: SnCl₄, with no inhibitor, on bare Si and on SiO₂", "precursor": "SnCl₄ [tin tetrachloride]", "series": ["Selective deposition: SnCl₄ [tin tetrachloride], with no inhibitor, on two surfaces. The first is each member in turn, and the second is amorphous SiO₂ with 4.1 OH per nm²", "Selective deposition: each precursor, with no inhibitor, on two surfaces. The first is bare Si(100), with buckled dimers (p(2×2)), and the second is amorphous SiO₂ with 4.1 OH per nm²", "Selective deposition: SnCl₄ [tin tetrachloride], with no inhibitor, on two surfaces. The first is bare Si(100), with buckled dimers (p(2×2)), and the second is each member in turn"], "method": "Plane-wave PAW DFT, on periodic slabs. Learned potentials quenched any glass and proposed the poses and paths, and r²SCAN+rVV10 refined the lowest, so it gives the structures, bond lengths and charges. The other functionals' energies are single points on those structures, with hybrids only where the slab has a gap. A lower pose or path may exist, and only a few sorts of first reaction were searched.", "known_errors": "Such calculations failed our test of whether they predict a measured selectivity. A kinetic rule, which we fixed beforehand, turned their energies into a call of growth on one surface, on the other, or with no selectivity. It was right for 22 of 50 published cases (44%), where always saying “no selectivity” is right for 25. Of the 25 selective cases it got 6 and had 3 backwards, and it called 9 of the other 25 selective. Where all the functionals agreed it was right for 19 of 38. On 24 further cases it got 11, as does that same guess. This tests the slabs, the energies and that rule together, and says nothing of any one energy's accuracy. The simpler comparisons of rates that are given here weren't tested themselves, and neither they nor the methods' agreement should be read as a forecast of whether or where a film grows. Each surface is one small, ideal patch, which is taken to stay as it is. A rate is that of the most reactive site that was found, however scarce, so a face with few such sites can seem as reactive as one with many. Steps, grain boundaries, dirt, later reactions, the precursor's decomposition in the gas and the growth of nuclei are left out, so a ratio of first steps' rates isn't a film's selectivity. This method's transition states missed our check against measurements: r²SCAN+rVV10 put 18 of 19, mostly of small molecules on silicon and metals, lower against the gas than experiments do, and was off by 0.38 eV on average (76% of their mean size, or 3.7 decades in a rate at 250 °C), and rev-vdW-DF2 by 0.30 eV (59%). A second check judged r²SCAN+rVV10's mean errors by pass marks that we fixed beforehand. Its measurements are mostly of small molecules, and its desorptions mostly of weakly bound ones, near 200 K. The 55 free-energy barriers to desorption from metals were 22% off, mostly too high, which passes, but is no better than guessing one value for all (rev-vdW-DF2 was 30% off, mostly too low, and misses). Without Au and Ag r²SCAN+rVV10's error is 32%, which would miss. The 31 on bare oxides and graphite were 18% off, which passes (rev-vdW-DF2 was 29% off, and misses). The 20 prefactors of desorption were 1.5 decades off, mostly too high, which only just passes, but is no better than guessing one value for all. The 16 free-energy barriers to a first reaction on metals were 26% off, mostly too low, which misses (rev-vdW-DF2 was 26% off, mostly too low, and misses). The 14 free-energy barriers to a layer's decomposition on metals were 51% off, mostly too high, which misses, and is no better than guessing one value for all (rev-vdW-DF2 was 50% off, and misses). The worst was four times too high, in a perfect layer that left its fragments no free site, and 3 more layers gave no value. The 10 chances that a precursor reacts at a collision were 4.2 decades off, too high in 8, which misses, and is no better than guessing one value for all (rev-vdW-DF2 was 4.0 decades off, too high in 8, and misses). About half of those references are our estimates from the dose that saturates a face, whereas the calculation is for its best site. The 12 chances that H₂ or CH₄ reacts at a collision with a metal were 1.6 decades off, too high in 12, which passes (rev-vdW-DF2 was 1.0 decades off, too high in 10, and passes). The 43 full layers' densities were 27% off, which misses. On metals the outcome was right for 42 of 43 molecules that react on heating, and 18 of 27 that leave whole, which misses. Another 5 of its slowest cases hadn't ended. No rate was checked for a precursor of Mo, Ru or Hf, on a native oxide, or for any precursor on a layer. The SiO₂ slab isn't in its lowest form. The values here count from the slab as it was prepared, unless they say otherwise.", "definitions": "Energies are electronic ones, in eV, with no zero-point term. A binding energy, a top and a reaction energy count from the surface and the molecule apart, and are negative where they lie lower. A reaction's top is its highest saddle, or what stands in for one, and its products may lie higher still. Its barrier is that top above the whole molecule's bound state, as it's given. No barrier was searched between that state and the gas or a path's start, so the desorption barrier is taken as the binding's size. A reaction's values are those of the site where its path was followed, and its product may lie lower at another. A table of the fastest reaction's rates takes each method's own fastest at each temperature. A star marks what is bound to the surface, and ·H a molecule or ligand that has taken up a hydrogen.", "rates": {"about": "Rates are by transition-state theory, from each named method's energies on r²SCAN+rVV10's structures, with a value for each temperature. The spread is the range of the methods' logarithms. rev-vdW-DF2 and optB88-vdW are close kin, so their agreement shows little. Gases are ideal, with their translation, rigid rotation, symmetry number and spin. Calculated vibrations are r²SCAN+rVV10's harmonic ones, of the whole molecule and of the surface's light atoms that it engages. A small imaginary one counts as real, and any under 50 cm⁻¹ is raised to that. Every site is taken to cover 0.2 nm², to match the calculated one, to ignore its neighbours and to trap each molecule that strikes it while it's empty. Desorption follows from that by detailed balance. “At once” marks a constant over kT/h, about 10¹³ s⁻¹, where this theory fails and no spread is given. A reaction's rate is how fast an unreacted site is converted for good, if that were its only reaction. A product can fall back until its by-product leaves, or until a further step uses it up, which is assumed to take a second. Only the time that a site spends unreacted is counted, so a rate can exceed that step's. A reaction with no barrier, whose product lies below the bound molecule, is taken straight from the gas, with no wait as that molecule, so its rate is an upper limit. The rate includes the wait for a molecule, so it can't exceed the collisions, and methods that all reach that limit may still differ on the barrier. Tunnelling, other conformers and a weakly bound molecule's free gliding are left out, so the spread isn't the whole error. These are single steps on an ideal face, and not rates of growth.", "celsius": [250, 400, 550], "pressures_Pa": {"precursor": 10}}, "surfaces": {"bare Si": {"is": "bare Si(100), with buckled dimers (p(2×2))", "note": "The p(2×2) buckling stands in for the real face's closely related c(4×2).", "slab's_band_edges_from_the_vacuum_eV": {"r²SCAN+rVV10": {"highest_filled": -5.35, "lowest_empty": -4.9}, "HSE06-D3(BJ)": {"highest_filled": -5.51, "lowest_empty": -4.7}}}, "SiO₂": {"is": "amorphous SiO₂ with 4.1 OH per nm²", "note": "This is one patch of 1.5 nm² of one glass, whose sites differ from each other and from other patches'. It has strained small rings, and hollows about 5 Å deep.", "slab's_band_edges_from_the_vacuum_eV": {"r²SCAN+rVV10": {"highest_filled": -8.15, "lowest_empty": -1.93}, "HSE06-D3(BJ)": {"highest_filled": -9.09, "lowest_empty": -1.75}}}}, "precursor_on_the_clean_surfaces": {"bare Si": {"cell": "1.18 nm², 72 atoms before the gas, 2×2 k-points and 510 eV", "doubts": ["Some of these results are doubtful; see the notes after them."], "whole_molecule": {"held_by": "1 bond between its Cl and the face's Si", "shortest_distances_Å": {"its Cl to the face's Si": 2.45}, "its_most_stretched_bond": "Sn–Cl, by 6%", "binding_energy_eV": {"r²SCAN+rVV10": -0.48, "rev-vdW-DF2": -0.58, "optB88-vdW": -0.73, "HSE06-D3(BJ)": -0.62, "spread": "0.25 eV (52%)"}, "vibrations": "calculated", "desorption": {"log10_prefactor_per_second_at_400_C": 15.3, "log10_rate_constant_per_second": {"r²SCAN+rVV10": [12.1, 12.8, "at once"], "rev-vdW-DF2": [11.0, 12.0, 12.6], "optB88-vdW": [9.6, 10.9, 11.7], "HSE06-D3(BJ)": [10.6, 11.7, 12.3], "spread": [2.5, 1.9, null]}}}, "fastest_reaction_by_r²SCAN+rVV10_at_400_C": {"equation": "SnCl₄ → SnCl₃* + Cl*", "doubts": ["Some of these results are doubtful; see the notes after them."], "sort": "scission of its Sn–Cl bond", "reaction_energy_eV": {"r²SCAN+rVV10": -3.25, "rev-vdW-DF2": -3.23, "optB88-vdW": -3.43, "HSE06-D3(BJ)": -3.45, "spread": "0.22 eV (7%)"}, "vibrations": "calculated", "notes_on_the_results": {"doubts": ["No barrier was found on the path to its product, so its rate is an upper limit."]}}, "log10_rate_of_the_fastest_reaction_per_site_per_second": {"r²SCAN+rVV10": [4.2, 4.1, 4.1], "rev-vdW-DF2": [4.2, 4.1, 4.1], "optB88-vdW": [4.2, 4.1, 4.1], "HSE06-D3(BJ)": [4.2, 4.1, 4.1], "spread": [0.0, 0.0, 0.0]}, "notes_on_the_results": {"doubts": ["The search for poses also met a reacted state (SnCl₄ → SnCl₂* + Cl* + Cl*) at about -5.5 eV in r²SCAN+rVV10, below the bound molecule and every product on the surface that is given. No path to it is given, so the molecule may be held more firmly than these values and rates suggest."]}}, "SiO₂": {"cell": "1.45 nm², 101 atoms before the gas, 1×1 k-points and 540 eV", "whole_molecule": {"held_by": "1 hydrogen bond between its Cl and the face's H", "shortest_distances_Å": {"its Cl to the face's H": 2.41}, "bader_charge_of_the_bound_molecule_e": 0.02, "binding_energy_eV": {"r²SCAN+rVV10": -0.7, "rev-vdW-DF2": -0.6, "optB88-vdW": -0.87, "HSE06-D3(BJ)": -0.83, "ωB97M-V": -0.75, "spread": "0.27 eV (39%)"}, "vibrations": "calculated", "desorption": {"log10_prefactor_per_second_at_400_C": 15.9, "log10_rate_constant_per_second": {"r²SCAN+rVV10": [10.5, 11.8, 12.5], "rev-vdW-DF2": [11.5, 12.5, 13.1], "optB88-vdW": [8.9, 10.5, 11.5], "HSE06-D3(BJ)": [9.3, 10.8, 11.7], "ωB97M-V": [10.1, 11.5, 12.2], "spread": [2.6, 2.0, 1.6]}}}, "fastest_reaction_by_r²SCAN+rVV10_at_400_C": {"equation": "O–H* + SnCl₄ → O–SnCl₃* + HCl", "sort": "exchange of its Cl with the face's O–H", "lengths_at_its_top_Å": {"O–H, parting": 1.21, "H–Cl, forming": 1.56, "Sn–O, forming": 1.98}, "barrier_eV": {"r²SCAN+rVV10": 0.72, "rev-vdW-DF2": 0.76, "optB88-vdW": 0.89, "HSE06-D3(BJ)": 0.88, "ωB97M-V": 0.91, "spread": "0.19 eV (26%)"}, "top_eV": {"r²SCAN+rVV10": 0.02, "rev-vdW-DF2": 0.15, "optB88-vdW": 0.02, "HSE06-D3(BJ)": 0.05, "ωB97M-V": 0.17, "spread": "0.15 eV"}, "reaction_energy_with_the_by_product_in_the_gas_eV": {"r²SCAN+rVV10": 0.31, "rev-vdW-DF2": 0.33, "optB88-vdW": 0.17, "HSE06-D3(BJ)": 0.22, "ωB97M-V": 0.25, "spread": "0.16 eV (52%)"}, "the_same_with_the_product_settled_to_a_lower_form_which_the_rates_do_not_use_eV": {"r²SCAN+rVV10": 0.16, "rev-vdW-DF2": 0.34, "optB88-vdW": 0.2, "HSE06-D3(BJ)": 0.22, "ωB97M-V": 0.13, "spread": "0.21 eV (131%)"}, "desorption_barrier_of_the_by_product_eV": {"r²SCAN+rVV10": 0.36, "rev-vdW-DF2": 0.28, "optB88-vdW": 0.3, "HSE06-D3(BJ)": 0.31, "ωB97M-V": 0.28, "spread": "0.08 eV (22%)"}, "vibrations": "calculated", "log10_prefactor_per_second_at_400_C": 11.8, "notes_on_the_results": {"doubts": ["A path with a saddle 0.21 eV lower was passed over, for its poorer product or its other stages."]}}, "log10_rate_of_the_fastest_reaction_per_site_per_second": {"r²SCAN+rVV10": [-0.1, -0.2, -0.2], "rev-vdW-DF2": [-1.4, -1.1, -1.0], "optB88-vdW": [-0.1, -0.2, -0.1], "HSE06-D3(BJ)": [-0.4, -0.4, -0.3], "ωB97M-V": [-1.5, -1.3, -1.1], "spread": [1.4, 1.1, 1.0]}}}, "comparison": {"about": "These are calculated steps on ideal slabs, and no forecast of whether or where a film grows, even where the methods agree. A rule that we built on such steps called 22 of 50 published cases of selective deposition rightly (44%), where always saying “no selectivity” gets 25. What follows comes from the same states as the rates above. The precursor's uptake is how often an empty site gains it for at least a second. Where the bound molecule stays that long, every collision is assumed to count, less any that a calculated saddle before that state turns back. Otherwise it's the collisions times the chance of its likeliest reaction that leaves its central atom there. It has a range where a product can fall back or carry that atom off, or where the whole molecule, if it ignored its neighbours, would fill most sites but leaves within a second, as the further step that uses that state up takes a second or no time. Where r²SCAN+rVV10 has a by-product leave within that second, its calculated exit is the further step, and gives no range.", "log10_of_the_precursor's_uptake_on_bare Si_over_that_on_SiO₂": {"r²SCAN+rVV10": [4.3, 4.3, 4.2], "rev-vdW-DF2": [5.5, 5.2, 5.0], "optB88-vdW": [4.2, 4.3, 4.2], "HSE06-D3(BJ)": [4.6, 4.5, 4.4], "spread": [1.3, 0.9, 0.8]}, "at_400_C": "By r²SCAN+rVV10, on bare Si the precursor is taken up by reacting (SnCl₄ → SnCl₃* + Cl*), at about 10^4 s⁻¹. On bare Si DFT didn't search for a barrier on the way to that path's start, so the rate may be too high. On SiO₂ the precursor is taken up by reacting (O–H* + SnCl₄ → O–SnCl₃* + HCl), at about 10^0 s⁻¹. On SiO₂ that reaction may have an easier way than the one that is given, so the rate may be too low. Its calculated uptake is at least tenfold faster on bare Si by all 4 methods."}, "run_times": {"about": "Measured hours of all the calculations that this pair draws on, most of which other records share. A card is a GPU.", "programs": ["dft", "dft", "PET-MAD-S 1.6.0", "simple-dftd3 1.7"], "r²SCAN+rVV10": {"core_hours": 94.28}, "rev-vdW-DF2": {"core_hours": 4.1}, "optB88-vdW": {"core_hours": 5.68}, "HSE06-D3(BJ)": {"core_hours": 16.58}, "ωB97M-V": {"core_hours": 32.45, "card_hours": 0.01}, "searches, and other runs": {"core_hours": 54.14, "card_hours": 0.05}}}